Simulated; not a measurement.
{"formula": "CaRhSi3", "space_group": "I4mm", "property": "relaxed structure and formation energy", "method": {"name": "r²SCAN", "program": "dft", "known_error": "On alloys and other crystals with few anions or none in our tests, it missed measured formation enthalpies by 0.05 eV per atom and volumes by 1.5% on average. Its competing phases and elements may have used any of our builds. Put on one zero, their energies agreed within 0.13 meV per atom in nine of ten, but about one magnetic run in fifty ended in another state."}, "notes": ["A learned potential took the relaxation's first steps, and DFT finished it. No distortion of lower symmetry was looked for, except any that an order of spins or orbitals brings, so the crystal may be unstable against one.", "The hull is built from a list of measured and predicted phases of these elements, in the same method. Most of those were relaxed by a learned potential and then loosely by DFT, which in a few left the potential's cell as it was.", "In our tests the cohesive energies of 22 transition metals missed by 0.4 eV per atom on average, and a compound carries its elements' errors in proportion.", "The states at the Fermi level are averaged over about 0.1 eV.", "A label such as Si1 counts that element's sites, in the structure's order.", "The formation energy is relative to fcc Ca, fcc Rh and diamond Si.", "Our list of phases has no other structure of this formula, so none was compared."], "structure": {"cell": {"a": 4.145, "c": 9.964}, "sites": [["Ca", "2a", 0, 0, 0], ["Rh", "2a", 0, 0, 0.3533], ["Si", "2a", 0, 0, 0.5911], ["Si", "4b", 0, 0.5, 0.2407]], "relaxed_in": "r²SCAN", "before_relaxation": {"source": "a calculated one, made by putting other elements into a structure from the Materials Project or the Crystallography Open Database and relaxing it with the learned potential PET-OMat", "space_group": "I4mm", "cell": {"a": 4.206, "c": 9.833}, "sites": [["Ca", "2a", 0, 0, 0], ["Rh", "2a", 0, 0, 0.3533], ["Si", "2a", 0, 0, 0.5939], ["Si", "4b", 0, 0.5, 0.2416]]}}, "values": {"formation_energy_eV_per_atom": -0.641, "energy_above_hull_meV_per_atom": 12, "cohesive_energy_eV_per_atom": 4.95, "band_gap_eV": 0.0, "states_at_fermi_level_per_eV_per_atom": 0.37, "unenhanced_sommerfeld_coefficient_mJ_per_K2_per_mol_of_atoms": 0.86, "density_g_per_cm3": 4.41, "volume_Å3_per_atom": 17.12, "magnetic_order": "none", "dimensions_of_bonding": 3, "is_polar": true, "nearest_neighbours_Å": {"Rh–Si": 2.36, "Ca–Si": 3.07}, "neighbours": {"Ca": "12 Si (4 at 3.07, 4 at 3.17 and 4 at 3.31 Å) and 4 Rh at 3.28 Å", "Rh": "5 Si (4 at 2.36 and 1 at 2.37 Å) and 4 Ca at 3.28 Å", "Si1": "1 Rh at 2.37 Å, 4 Si at 2.55 Å and 4 Ca at 3.07 Å", "Si2": "2 Rh at 2.36 Å, 2 Si at 2.55 Å and 4 Ca (2 at 3.17 and 2 at 3.31 Å) [4 more Si at 2.93 Å]"}, "lowest_mixture_of_other_formulas": [{"formula": "CaRhSi2", "space_group": "P2_1/m", "share_of_atoms": 0.8, "formation_energy_eV_per_atom": -0.817, "structure_is_from": "Alexandria"}, {"formula": "Si", "share_of_atoms": 0.2}], "energy_above_that_mixture_meV_per_atom": 12}, "notes_on_the_results": {"notes": ["The relaxed crystal is itself among the listed phases, one built by analogy with a form of CaIrSi₃.", "No lower state came from starting with parallel or opposed spins."]}, "run_times": {"relaxation_and_ground_state": ["The learned potential PET-MAD, first guess at the structure, which DFT may not use (5 atoms): 14 s on 4 vCPUs (AMD EPYC).", "r²SCAN single point, 10 runs: from 5 s (5 atoms, 400 k-points, light settings) to 27 s (10 atoms, 216 k-points, spin-polarised, light settings) on 4 vCPUs (AMD EPYC), summing to 1.8 min.", "r²SCAN single point (10 atoms, 256 k-points, spin-polarised, light settings): 6 s on 16 vCPUs (AMD EPYC).", "r²SCAN relaxation, 2 runs (5 atoms, 5 steps): 13 s (512 k-points) and 15 s (1,125 k-points) on 4 vCPUs (AMD EPYC).", "r²SCAN single point with band energies (5 atoms, 512 k-points, bands at 284 k-points): 18 s on 4 vCPUs (AMD EPYC).", "Together these used 13 vCPU-minutes."]}}